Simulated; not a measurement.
{"formula": "KCdZnBr5", "space_group": "C2/c", "property": "orbital make-up of the electronic states", "method": {"name": "r²SCAN+rVV10, with Löwdin's projections of the states", "program": "our DFT code", "known_error": "In our tests on 61 crystals, our DFT code and VASP agreed within 0.05 eV on a centre and 1 point on a share nine times in ten, but another choice of orbitals often changes a share by 10 to 60% of itself, and typically moves a centre by 0.1 eV, or by 0.3 for an early metal's d and 0.7 for a metal's p."}, "notes": ["Our DFT code projects the states on free atoms' orbitals, made orthogonal by Löwdin's method, and our own script averages over energy, so counts and shares are approximate.", "A shell's centre is the mean energy of the middle 80% of its filled states, over all its element's atoms, and its marks are the means around their 10% and 90% points. Its count includes its share of the bonds, so a formally empty shell has one too.", "In our tests against measurement (in arXiv:1505.05245 and arXiv:2007.11150), r²SCAN put the d states of Zn and Cd 1.6 to 3.2 eV too high.", "Energies are from the valence-band top, and states are counted down to −17 eV. A shell may have gaps between its marks, so its centre is a mean and needn't be a level. Weight in a distant band can pull a mark far out, and the centre too.", "The shares of the highest filled and the lowest empty state are means over any states that are degenerate with them. Those within 0.3 eV can differ, since a flatter band nearby can outweigh that state.", "These states are calculated without spin–orbit coupling, which would split Br 4p.", "The remaining notes are on the crystal's structure and ground state.", "The gap of a halide in r²SCAN+rVV10 is typically 25 to 35% too narrow, by our tests."], "caution": "Some of these results are doubtful; see the notes after them.", "values": {"filled_shells": {"K 3p": {"electrons_per_atom": 6.0, "centre_eV": -11.81, "lower_mark_eV": -11.9, "upper_mark_eV": -11.8}, "Cd 4d": {"electrons_per_atom": 10.0, "centre_eV": -7.04, "lower_mark_eV": -7.2, "upper_mark_eV": -6.9}, "Zn 3d": {"electrons_per_atom": 10.0, "centre_eV": -5.34, "lower_mark_eV": -5.5, "upper_mark_eV": -4.7}, "Br 4p": {"electrons_per_atom": 5.7, "centre_eV": -1.25, "lower_mark_eV": -3.3, "upper_mark_eV": -0.3}}, "shares_within_0.3_eV_of_the_valence_band_top_percent": {"Br 4p": 96, "Cd 4d": 2, "Zn 3d": 1, "the rest": 1}, "shares_within_0.3_eV_of_the_conduction_band_bottom_percent": {"Br 4p": 19, "the rest": 81}, "shares_of_the_highest_filled_state_percent": {"Br 4p": 95, "Cd 4d": 3, "Zn 3d": 1, "the rest": 1}, "shares_of_the_lowest_empty_state_percent": {"Br 4p": 15, "the rest": 85}}, "structure": {"cell": {"a": 9.116, "b": 12.126, "c": 9.65, "beta": 112.32}, "sites": [["K", "4e", 0, 0.3552, 0.25], ["Cd", "4a", 0, 0, 0], ["Zn", "4e", 0, 0.6849, 0.25], ["Br", "4e", 0, 0.0887, 0.25], ["Br", "8f", 0.1273, 0.207, 0.6196], ["Br", "8f", 0.1817, 0.4284, 0.9485]], "relaxed_in": "r²SCAN+rVV10", "starting_structure": "a calculated one from the Alexandria database"}, "ground_state": {"method": "r²SCAN+rVV10", "program": "our DFT code", "energy_above_hull_meV_per_atom": 26, "magnetic_order": "none"}, "notes_on_the_results": {"notes": ["The highest energy at which K 3p holds most of the states is −11.77 eV, and the next band begins 4.25 eV above that.", "The rest of the states lies in shells that aren't named, such as most elements' outer s, or in no orbital, as between the atoms. At the conduction-band bottom it is so large that the named shells are a poor description. Most metals' empty p shells aren't projected on, so their neighbours' counts and shares take in part of that weight."]}, "run_times": {"this_property": ["Our DFT code, r²SCAN+rVV10 single point with density of states (16 atoms, 48 k-points, 448-point k-mesh for the density of states): 67 s on 16 vCPUs (Intel Xeon)."]}}